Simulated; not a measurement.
{"formula": "Sr3(PO4)2", "space_group": "R-3m", "property": "the volume at which its energy is least, and the bulk modulus", "method": {"name": "AFQMC on the volume, starting from the crystal as relaxed in r²SCAN", "program": "Our DFT code; VASP 6.6.1", "by_quantity": ["bulk modulus: AFQMC, under hydrostatic pressure; in a supercell of 13 atoms, carried to the infinite crystal by the RPA", "volume: AFQMC; in a supercell of 13 atoms, carried to the infinite crystal by the RPA"], "in_general": "Auxiliary-field quantum Monte Carlo (AFQMC), without a constraint, in a supercell of up to 168 electrons, carried to the infinite crystal by Hartree–Fock and the random-phase approximation (RPA). It takes three volumes, without vibrations. For twelve simple crystals its volumes lay 0.9% above the measurements in Goldzak et al. (2022) on average, and r²SCAN's 1.2%. Its bulk moduli missed by 2% (at most 8%), and r²SCAN's by 3%. Our DFT code does the random walk, with harder atomic datasets than a ground state's, at their own cutoff. VASP gives Hartree–Fock and the RPA. Our own scripts choose the supercells, extrapolate in the basis and the k-mesh, and add the parts.", "caveats": ["Our DFT code calculated the energy by auxiliary-field quantum Monte Carlo (AFQMC) at 11.57, 12.79 and 14.14 Å³ per atom, in a supercell of 13 atoms at one k-point, with a basis made from PBEsol's orbitals. VASP carried it to the infinite crystal by the random-phase approximation (RPA) on Hartree–Fock orbitals. The cell's shape changes as it does under a slight pressure in r²SCAN. At each volume, r²SCAN relaxed the atoms.", "The errors are judged from the walk's noise, and from our tests on other crystals against measurements and in larger supercells."]}, "notes": ["Our DFT code calculated the energy by auxiliary-field quantum Monte Carlo (AFQMC) at 11.57, 12.79 and 14.14 Å³ per atom, in a supercell of 13 atoms at one k-point, with a basis made from PBEsol's orbitals. VASP carried it to the infinite crystal by the random-phase approximation (RPA) on Hartree–Fock orbitals. The cell's shape changes as it does under a slight pressure in r²SCAN. At each volume, r²SCAN relaxed the atoms.", "The errors are judged from the walk's noise, and from our tests on other crystals against measurements and in larger supercells. The curve's shape is r²SCAN's: the volume takes only its slope from AFQMC, and the bulk modulus its curvature too."], "values": {"volume_by_AFQMC_in_Å³_per_atom": 12.66, "correction_by_AFQMC_to_the_volume_in_%": -1, "bulk_modulus_by_AFQMC_in_GPa": 99}, "structure": {"cell": {"a": 5.391, "c": 19.821}, "sites": [["Sr", "3a", 0, 0, 0], ["Sr", "6c", 0, 0, 0.2066], ["P", "6c", 0, 0, 0.4067], ["O", "6c", 0, 0, 0.3294], ["O", "18h", 0.156, 0.844, 0.5668]], "relaxed_in": "r²SCAN", "starting_structure": "a measured one from the Crystallography Open Database"}, "notes_on_the_results": {"notes": ["Volume by AFQMC: 12.66 ± 0.14 Å³ per atom, with the atoms at rest, which is 1.0% smaller than r²SCAN's 12.79. The difference is no more than the error, so it doesn't settle which volume is the larger.", "Bulk modulus by AFQMC: 99 ± 9 GPa, at that volume. On the same path r²SCAN gives 94 GPa, at its own volume.", "From the smallest volume to the largest, AFQMC's energy changes by 6 meV per atom, and r²SCAN's by −9. Of AFQMC's, Hartree–Fock gives −68, the RPA's correlation 84 and the walk −9.", "Found in the same way, and set against r²SCAN's, the volume with Hartree–Fock alone is about 4% larger, and with the RPA on Hartree–Fock orbitals it is about 2% smaller."], "on_the_method": {"uncertainty_of_the_calculation": {"bulk modulus": "9.0 GPa", "volume": "0.14 Å³ per atom"}}}, "run_times": {"this_calculation": ["Our DFT code, PBEsol ground state (13 atoms, 18 k-points): 3 s on 4 vCPUs (AMD EPYC).", "Our DFT code, r²SCAN relaxation in a fixed cell, 5 runs (13 atoms, 245 k-points): from 4 s (2 steps) to 11 s (6 steps) on 16 vCPUs, summing to 42 s.", "Our DFT code, free-projection AFQMC energy with its PBEsol orbitals, 3 runs (13 atoms, 1 k-point, 82 correlated electrons, 267 orbitals): from 19 min (statistical error of 0.6 meV per atom) to 28 min (statistical error of 0.7 meV per atom) on 32 vCPUs, summing to 67 min."]}}